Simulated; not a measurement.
{"formula": "Ti5MoPt4", "space_group": "P4/mmm", "property": "relaxed structure and formation energy", "method": {"name": "r²SCAN", "program": "dft", "known_error": "On alloys and other crystals with few anions or none in our tests, it missed measured formation enthalpies by 0.05 eV per atom and volumes by 1.5% on average. Its competing phases and elements may have used any of our builds. Put on one zero, their energies agreed within 0.13 meV per atom in nine of ten, but about one magnetic run in fifty ended in another state."}, "notes": ["A learned potential took the relaxation's first steps, and DFT finished it. No distortion of lower symmetry was looked for, except any that an order of spins or orbitals brings, so the crystal may be unstable against one.", "The values with spin–orbit coupling rest on a further run, with no atom moved and the spins started along c. All the others leave it out.", "The hull is built from a list of measured and predicted phases of these elements, in the same method. Most of those were relaxed by a learned potential and then loosely by DFT, which in a few left the potential's cell as it was.", "In our tests the cohesive energies of 22 transition metals missed by 0.4 eV per atom on average, and a compound carries its elements' errors in proportion.", "The states at the Fermi level are averaged over about 0.1 eV.", "A label such as Ti1 counts that element's sites, in the structure's order.", "The formation energy is relative to ω-Ti (lower in r²SCAN than its usual form), bcc Mo and fcc Pt.", "Our list of phases has no other structure of this formula, so none was compared."], "caution": "Some of these results are doubtful; see the notes after them.", "structure": {"cell": {"a": 3.28, "c": 14.593}, "sites": [["Ti", "1a", 0, 0, 0], ["Ti", "2g", 0, 0, 0.1977], ["Ti", "2g", 0, 0, 0.4013], ["Mo", "1d", 0.5, 0.5, 0.5], ["Pt", "2h", 0.5, 0.5, 0.0973], ["Pt", "2h", 0.5, 0.5, 0.2929]], "relaxed_in": "r²SCAN", "before_relaxation": {"source": "a calculated one from the Alexandria database", "space_group": "P4/mmm", "cell": {"a": 3.299, "c": 14.607}, "sites": [["Ti", "1a", 0, 0, 0], ["Ti", "2g", 0, 0, 0.197], ["Ti", "2g", 0, 0, 0.4014], ["Mo", "1d", 0.5, 0.5, 0.5], ["Pt", "2h", 0.5, 0.5, 0.0973], ["Pt", "2h", 0.5, 0.5, 0.2935]]}}, "values": {"formation_energy_eV_per_atom": -0.786, "energy_above_hull_meV_per_atom": 97, "cohesive_energy_eV_per_atom": 5.96, "band_gap_eV": 0.0, "states_at_fermi_level_per_eV_per_atom": 0.99, "unenhanced_sommerfeld_coefficient_mJ_per_K2_per_mol_of_atoms": 2.32, "density_g_per_cm3": 11.8, "volume_Å3_per_atom": 15.7, "magnetic_order": "antiferromagnetic", "kind_of_order_is_decided_in_this_method": true, "net_moment_μB_per_formula_unit": 0.0, "formation_energy_with_spin_orbit_eV_per_atom": -0.778, "band_gap_with_spin_orbit_eV": 0.0, "states_at_fermi_level_with_spin_orbit_per_eV_per_atom": 0.97, "dimensions_of_bonding": 3, "is_polar": false, "nearest_neighbours_Å": {"Ti–Pt": 2.7, "Ti–Mo": 2.73}, "neighbours": {"Ti1": "8 Pt at 2.72 Å and 6 Ti (2 at 2.89 and 4 at 3.28 Å)", "Ti2": "8 Pt (4 at 2.70 and 4 at 2.74 Å) and 6 Ti (1 at 2.89, 1 at 2.97 and 4 at 3.28 Å)", "Ti3": "4 Mo at 2.73 Å, 4 Pt at 2.81 Å and 6 Ti (1 at 2.88, 1 at 2.97 and 4 at 3.28 Å)", "Mo": "8 Ti at 2.73 Å, 2 Pt at 3.02 Å and 4 Mo at 3.28 Å", "Pt1": "8 Ti (4 at 2.72 and 4 at 2.74 Å) and 2 Pt at 2.84 and 2.86 Å", "Pt2": "8 Ti (4 at 2.70 and 4 at 2.81 Å), 1 Pt at 2.86 Å and 1 Mo at 3.02 Å"}, "lowest_mixture_of_other_formulas": [{"formula": "TiPt", "space_group": "P2_1/m", "share_of_atoms": 0.6, "formation_energy_eV_per_atom": -1.005, "structure_is_by_analogy": true}, {"formula": "Ti2MoPt", "space_group": "Fm-3m", "share_of_atoms": 0.4, "formation_energy_eV_per_atom": -0.699, "structure_is_from": "the Materials Project"}], "energy_above_that_mixture_meV_per_atom": 97}, "notes_on_the_results": {"notes": ["DFT often gives a metal weak moments that the real one lacks, so this one's may not be real.", "In its magnetic order, a distortion strains the crystal by up to 0.2%, which is averaged out in the structure that is given."]}, "run_times": {"relaxation_and_ground_state": ["The learned potential PET-MAD, first guess at the structure, which DFT may not use (10 atoms): 16 s on 4 vCPUs (AMD EPYC).", "r²SCAN single point, 5 runs (10 atoms): from 8 s (64 k-points, spin-polarised) to 45 s (256 k-points, spin-polarised, light settings) on 4 vCPUs, summing to 90 s.", "r²SCAN single point, 12 runs (spin-polarised): from 9 s (10 atoms, 576 k-points) to 54 s (20 atoms, 128 k-points, light settings) on 16 vCPUs, summing to 4.7 min.", "r²SCAN relaxation, 3 runs (spin-polarised): from 25 s (10 atoms, 256 k-points, 6 steps) to 36 s (10 atoms, 576 k-points, 4 steps) on 16 vCPUs, summing to 89 s.", "r²SCAN single point with band energies (20 atoms, 288 k-points, bands at 159 k-points, spin-polarised): 55 s on 16 vCPUs (AMD EPYC).", "r²SCAN single point with density of states (20 atoms, 72 k-points, 576-point k-mesh for the density of states, spin-polarised): 63 s on 16 vCPUs (Intel Xeon).", "r²SCAN+SOC single point with density of states (20 atoms, 72 k-points, 576-point k-mesh for the density of states): 2.9 min on 16 vCPUs (Intel Xeon).", "Together these used 3.1 vCPU-hours."]}}